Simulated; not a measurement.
{"formula": "LiCrCl4", "space_group": "Imma", "property": "altermagnetism and spin splitting", "method": {"name": "r²SCAN+U (U = 1 eV on Cr)", "program": "dft", "known_error": "Its classing of a given order agreed with a second analysis for all 137 antiferromagnets in our tests, so it is as sure as the calculated order and structure."}, "notes": ["The remaining notes are on the crystal's structure and ground state.", "In our tests on five chlorides and bromides, the gap in r²SCAN with a U was up to 1.5 eV too narrow.", "r²SCAN+U can choose the wrong magnetic order, or give one to a crystal that really has none."], "structure": {"cell": {"a": 6.999, "b": 7.249, "c": 10.207}, "sites": [["Li", "4a", 0, 0, 0], ["Cr", "4c", 0.25, 0.25, 0.25], ["Cl", "8h", 0, 0.025, 0.253], ["Cl", "8i", 0.2438, 0.25, 0.022]], "relaxed_in": "r²SCAN+U (U = 1 eV on Cr)", "starting_structure": "a calculated one from the Alexandria database"}, "values": {"is_altermagnet": false, "largest_spin_moment_within_a_sphere_μB": 2.74, "best_other_order_less_best_altermagnet_meV_per_magnetic_atom": -14}, "ground_state": {"method": "r²SCAN+U", "program": "dft", "energy_above_hull_meV_per_atom": 28, "magnetic_order": "antiferromagnetic"}, "notes_on_the_results": {"notes": ["In the calculated order, spins are parallel out to 3.50 Å, and opposed in all of the Cr–Cr pairs at 6.26 Å and in none at 7.00 Å. The real crystal's pattern can be another.", "It isn't an altermagnet, since a translation takes one spin's atoms to the other's, which makes the two spins' bands the same at every k-point. Of the orders that were searched, the best altermagnet lies 14 meV per Cr higher. That compares the best order of each sort on the structure and k-points of the search's rougher runs, and so leaves out what each gains by relaxing."]}}